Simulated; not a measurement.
{"formula": "YVNi2Sn2", "space_group": "Pmn2_1", "property": "electric field gradients and quadrupole couplings", "method": {"name": "r²SCAN", "program": "our DFT code", "known_error": "In our tests on 74 crystals, 83 quadrupole couplings of various elements lay typically 10% from the measured ones, and within 25% four times in five, though small ones can be far off."}, "notes": ["The gradients are for atoms at rest. Vzz is the tensor's principal value of largest size. A coupling is the size of eQVzz/h, for the isotope's tabulated quadrupole moment Q (Stone, IAEA, INDC(NDS)-0833, 2021). A site's number counts its element's sites in the structure's order.", "Spin–orbit coupling is left out, which can move the gradients at and beside Sn. In our tests it moved some heavy elements' by next to nothing, and Bi's in Bi₂Se₃ by over half.", "The remaining notes are on the crystal's structure and ground state.", "In an intermetallic compound, boride, carbide or silicide of a transition metal, the gap in r²SCAN can be too wide as well as too narrow."], "caution": "Some of these results are doubtful; see the notes after them.", "values": {"sites": {"Y": {"Vzz_1e21_V_per_m2": -2.24, "asymmetry": 0.66}, "V": {"Vzz_1e21_V_per_m2": -2.0, "asymmetry": 0.64, "Vzz_axis": "at 28° to its shortest bond (to Ni)", "isotope": "51V", "quadrupole_coupling_size_MHz": 2.52, "highest_NQR_line_MHz": 0.516}, "Ni1": {"Vzz_1e21_V_per_m2": -2.84, "asymmetry": 0.05, "isotope": "61Ni", "quadrupole_coupling_size_MHz": 11.1, "highest_NQR_line_MHz": 5.56}, "Ni2": {"Vzz_1e21_V_per_m2": 7.97, "asymmetry": 0.11, "isotope": "61Ni", "quadrupole_coupling_size_MHz": 31.2, "highest_NQR_line_MHz": 15.6}, "Sn1": {"Vzz_1e21_V_per_m2": 5.76, "asymmetry": 0.33}, "Sn2": {"Vzz_1e21_V_per_m2": 3.43, "asymmetry": 0.47}}}, "structure": {"cell": {"a": 4.274, "b": 8.606, "c": 6.141}, "sites": [["Y", "2a", 0, 0.1194, 0], ["V", "2a", 0, 0.6213, 0.0151], ["Ni", "2a", 0, 0.3935, 0.268], ["Ni", "2a", 0, 0.839, 0.231], ["Sn", "2a", 0, 0.1457, 0.4966], ["Sn", "2a", 0, 0.6144, 0.5271]], "relaxed_in": "r²SCAN", "starting_structure": "a calculated one from the Open Quantum Materials Database"}, "ground_state": {"method": "r²SCAN", "program": "our DFT code", "energy_above_hull_meV_per_atom": 43, "magnetic_order": "none"}, "notes_on_the_results": {"notes": ["By Löwdin's projections, V's d orbitals hold 3.88 electrons, and dxy + dx²−y² − (dxz + dyz)/2 − dz² is −0.15, with z along the axis of Vzz. These counts move charge from anions to cations, so they compare only between sites with like neighbours, and to about 0.03 electron. A positive imbalance makes Vzz more positive, but uneven p orbitals, which aren't counted, often outweigh it.", "The gradient at Ni1 and Ni2 is less sure than the known error says. In our repeats of gradients over 0.3 × 10²¹ V/m² that passed our other checks, our DFT code's and VASP's sizes differed by over a quarter at 17 of 48 sites of Ni and 12 of 44 of Ir, against 4% of all others."]}, "run_times": {"this_property": ["Our DFT code, r²SCAN single point with electric field gradients (12 atoms, 180 k-points): 39 s on 4 vCPUs (Intel Xeon).", "Our DFT code, r²SCAN single point (12 atoms, 180 k-points): 47 s on 4 vCPUs (Intel Xeon).", "Together these used 5.7 vCPU-minutes."]}}